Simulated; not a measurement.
{"series": "Exchange of hydroxide, oxide or water for C₄H₆O₆, to give Zr(IV) with 1 × L-tartrate, at a net charge of q", "what_changes": "the net charge q, by protons", "about": "These values are gathered from the members' own records, and the series may have further members that aren't given here. A pair of members is compared in the methods that have both. The methods disagree on it if two put it in opposite orders, each by more than any stated margin, and it's otherwise too close to tell if one is within that margin. Signs are counted likewise. A percentage is null where the mean size is within the margin. Agreement between methods doesn't show that they're right.", "quantities": [{"quantity": "log₁₀ K of exchange, with 12 outer waters", "methods_and_checks": ["Single points in def2-TZVPD and SMD water, with any CCSD(T) in a local approximation (DLPNO) and near its basis limit, on B3LYP-D4's structures and vibrations of the lowest forms that a learned potential proposed, at 25 °C. Any CCSD(T) has ωB97M-V's outer waters. All methods share their arrangements, which scatter by about 6 kJ/mol a solute, so small differences between members may be chance. We found too few measured constants of this sort to check it. As a rough guide, this is the check of our binding constants. Against 553 binding constants that were measured, or follow from measured constants, ωB97M-V's values with 12 outer waters were 2.5 powers of ten off on average (50% of their mean size), with a mean error of +1.8."], "members": [{"member": "q = +2", "note": "[Zr(OH)₂(H₂O)₆]²⁺ + C₄H₆O₆ ⇌ [Zr(C₄H₄O₆)(H₂O)₆]²⁺ + 2 H₂O.", "ωB97M-V": 8.8, "PBE0-D3(BJ)": 10.3, "r²SCAN-D4": 8.4}, {"member": "q = 0", "note": "[Zr(OH)₄(H₂O)₂] + C₄H₆O₆ ⇌ [Zr(C₄H₃O₆)(OH)(H₂O)₄] + H₂O.", "ωB97M-V": 12.1, "PBE0-D3(BJ)": 9.3, "r²SCAN-D4": 10.5}], "agreement": {"margin": 0.5, "all methods": {"on_each_member's_sign": {"agree": 2, "disagree": 0}, "on_each_pair's_order": {"agree": 0, "disagree": 1}}, "PBE0-D3(BJ) against ωB97M-V": {"on_each_member's_sign": {"agree": 2, "disagree": 0}, "on_each_pair's_order": {"agree": 0, "disagree": 1}, "mean_difference": -0.65, "mean_absolute_difference_as_percent_of_the_mean_size": 20.6, "mean_absolute_difference_in_changes_between_members_as_percent_of_their_mean_size": 130.3}, "r²SCAN-D4 against ωB97M-V": {"on_each_member's_sign": {"agree": 2, "disagree": 0}, "on_each_pair's_order": {"agree": 1, "disagree": 0}, "mean_difference": -1.0, "mean_absolute_difference_as_percent_of_the_mean_size": 9.6, "mean_absolute_difference_in_changes_between_members_as_percent_of_their_mean_size": 36.4}}}, {"quantity": "log₁₀ K of exchange, with no outer waters", "methods_and_checks": ["Single points in def2-TZVPD and SMD water, with any CCSD(T) in a local approximation (DLPNO) and near its basis limit, on B3LYP-D4's structures and vibrations of the lowest forms that a learned potential proposed, at 25 °C. Each species' form was chosen by ωB97M-V, allowing for outer waters, and so needn't be its lowest without them, or in another method. We found too few measured constants of this sort to check it. As a rough guide, this is the check of our binding constants. Against 553 binding constants that were measured, or follow from measured constants, ωB97M-V's values with no outer waters were 9.3 powers of ten off on average (185% of their mean size), with a mean error of +9.3."], "members": [{"member": "q = +2", "note": "[Zr(OH)₂(H₂O)₆]²⁺ + C₄H₆O₆ ⇌ [Zr(C₄H₄O₆)(H₂O)₆]²⁺ + 2 H₂O.", "ωB97M-V": 8.4, "PBE0-D3(BJ)": 9.0, "r²SCAN-D4": 7.9, "LC-ωPBE-D3(BJ)": 9.6}, {"member": "q = 0", "note": "[Zr(OH)₄(H₂O)₂] + C₄H₆O₆ ⇌ [Zr(C₄H₃O₆)(OH)(H₂O)₃] + 2 H₂O.", "ωB97M-V": 11.7, "PBE0-D3(BJ)": 10.9, "r²SCAN-D4": 11.0, "LC-ωPBE-D3(BJ)": 12.1}], "agreement": {"margin": 0.5, "all methods": {"on_each_member's_sign": {"agree": 2, "disagree": 0}, "on_each_pair's_order": {"agree": 1, "disagree": 0}}, "PBE0-D3(BJ) against ωB97M-V": {"on_each_member's_sign": {"agree": 2, "disagree": 0}, "on_each_pair's_order": {"agree": 1, "disagree": 0}, "mean_difference": -0.1, "mean_absolute_difference_as_percent_of_the_mean_size": 7.0, "mean_absolute_difference_in_changes_between_members_as_percent_of_their_mean_size": 42.4}, "r²SCAN-D4 against ωB97M-V": {"on_each_member's_sign": {"agree": 2, "disagree": 0}, "on_each_pair's_order": {"agree": 1, "disagree": 0}, "mean_difference": -0.6, "mean_absolute_difference_as_percent_of_the_mean_size": 6.0, "mean_absolute_difference_in_changes_between_members_as_percent_of_their_mean_size": 6.1}, "LC-ωPBE-D3(BJ) against ωB97M-V": {"on_each_member's_sign": {"agree": 2, "disagree": 0}, "on_each_pair's_order": {"agree": 1, "disagree": 0}, "mean_difference": 0.8, "mean_absolute_difference_as_percent_of_the_mean_size": 8.0, "mean_absolute_difference_in_changes_between_members_as_percent_of_their_mean_size": 24.2}}}, {"quantity": "the product's shortest bond from the centre to that ligand, in Å", "methods_and_checks": ["B3LYP-D4 in C-PCM water, with no outer waters. Each species' form was chosen by ωB97M-V, allowing for outer waters, and so needn't be its lowest without them, or in another method."], "members": [{"member": "q = +2", "note": "In [Zr(C₄H₄O₆)(H₂O)₆]²⁺.", "B3LYP-D4": 1.998}, {"member": "q = 0", "note": "In [Zr(C₄H₃O₆)(OH)(H₂O)₃].", "B3LYP-D4": 2.046}]}]}